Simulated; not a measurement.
{"formula": "Ba2Au3Ga4Al", "space_group": "P-4m2", "property": "plasma frequency and Fermi velocity", "method": {"name": "r²SCAN", "program": "The DFT code and BoltzTraP2 26.3.1", "known_error": "In our tests on 28 metals, its plasma frequencies missed the measured ones by 13% in the median and were mostly too high, most of all in the magnets Fe and FeSn, at 1.7 and 2.6 times the measured."}, "notes": ["BoltzTraP2 interpolated the bands from 234 irreducible k-points. The sums over the Fermi surface are at 300 K, without spin–orbit coupling. The plasma frequency is Drude's, unscreened. All electrons are taken to have one mean free path λ, which isn't calculated. Correlations that make electrons heavier are left out."], "values": {"plasma_frequency_eV": 4.44, "rms_fermi_velocity_1e5_m_per_s": 6.03, "resistivity_times_mean_free_path_1e-16_ohm_m2": 15.9, "lowest_plasma_frequency_eV": 3.13, "highest_plasma_frequency_eV": 4.96, "resistivity_times_mean_free_path_along_best_axis_1e-16_ohm_m2": 12.4, "resistivity_times_mean_free_path_along_worst_axis_1e-16_ohm_m2": 36.1}, "structure": {"cell": {"a": 4.527, "c": 11.061}, "sites": [["Ba", "2g", 0, 0.5, 0.2529], ["Au", "1a", 0, 0, 0], ["Au", "2g", 0, 0.5, 0.6248], ["Ga", "1c", 0.5, 0.5, 0.5], ["Ga", "1d", 0, 0, 0.5], ["Ga", "2g", 0, 0.5, 0.8691], ["Al", "1b", 0.5, 0.5, 0]], "relaxed_in": "r²SCAN", "starting_structure": "a calculated one from the Alexandria database"}, "ground_state": {"method": "r²SCAN", "program": "dft", "energy_above_hull_meV_per_atom": 58, "magnetic_order": "none"}, "notes_on_the_results": {"notes": ["The plasma frequency is 4.96 eV in the ab plane and 3.13 along c, with a root mean square of 4.44. On their own k-mesh, these sums have 0.47 states per eV and atom at the Fermi level.", "The resistivity times λ is 12.4 × 10⁻¹⁶ Ω m² in the ab plane and 36.1 along c, with a harmonic mean of 15.9."]}, "run_times": {"this_property": ["r²SCAN single point with band energies (10 atoms, 196 k-points, bands at 42 k-points): 31 s on 4 vCPUs (AMD EPYC).", "r²SCAN single point with band energies, 4 runs (10 atoms, 196 k-points): from 12 s (bands at 105 k-points) to 35 s (bands at 320 k-points) on 16 vCPUs (AMD EPYC), summing to 97 s.", "BoltzTraP2, band interpolation and Boltzmann transport, 3 runs (10 atoms, 6 bands): from 5 s (42 irreducible k-points) to 8 s (234 irreducible k-points) on 4 vCPUs (AMD EPYC), summing to 21 s.", "Together these used 29 vCPU-minutes."]}}